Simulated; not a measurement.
{"series": "Planar faults in zinc-blende GaSb", "what_changes": "the fault or slip", "about": "These values are gathered from the members' own records, and the series may have further members that aren't given here. A pair of members is compared in the methods that have both. The methods disagree on it if two put it in opposite orders, each by more than any stated margin, and it's otherwise too close to tell if one is within that margin. Signs are counted likewise. A percentage is null where the mean size is within the margin. Agreement between methods doesn't show that they're right.", "quantities": [{"quantity": "the fault's energy, in mJ/m²", "methods_and_checks": [{"for": ["antiphase boundary on (1 1 0)", "antiphase boundary on (1 1 2)", "shifted antiphase boundary on (1 1 0)"], "about": "r²SCAN relaxed a member in the DFT code, with plane waves and PAW, and any other functional is a single point on that structure, scaled to its own volume but for HSE06 and TASK. Boundaries of this sort haven't been checked against measurements."}, {"for": ["coherent twin boundary on (1 1 1)", "extrinsic stacking fault on (1 1 1)", "inclusion of four hexagonally stacked layers on (1 1 1)", "intrinsic stacking fault on (1 1 1)", "twin lamella three spacings thick on (1 1 1)"], "about": "r²SCAN relaxed a member in the DFT code, with plane waves and PAW, and any other functional is a single point on that structure, scaled to its own volume but for HSE06 and TASK. Against measured intrinsic, I2 and single Shockley faults in 20 semiconductors, the median error was 10% (6 mJ/m²) in r²SCAN, 11% in HSE06, 18% in PBEsol and 29% in LDA. r²SCAN missed by a factor of 1.7 to 4.6 in ZnO, where it was low, and in GaN, InN, BeO, ZnS and ZnSe, where it was high. Other stackings' energies weren't checked."}], "members": [{"member": "antiphase boundary on (1 1 0)", "r2SCAN": 197.0, "HSE06": 213.0, "PBEsol": 172.0, "LDA": 177.0}, {"member": "antiphase boundary on (1 1 2)", "note": "The two unlike boundaries charge each other, so that in r²SCAN an electron's potential energy changes by about 0.2 eV from one to the other. So the energy depends on their spacing, and no band edges are given, as the cell's aren't a lone boundary's.", "r2SCAN": 303.0, "HSE06": 326.0, "PBEsol": 259.0, "LDA": 268.0}, {"member": "coherent twin boundary on (1 1 1)", "r2SCAN": 22.8, "HSE06": 20.4, "PBEsol": 21.0, "LDA": 21.7}, {"member": "extrinsic stacking fault on (1 1 1)", "r2SCAN": 46.3, "HSE06": 41.3, "PBEsol": 42.8, "LDA": 44.4}, {"member": "inclusion of four hexagonally stacked layers on (1 1 1)", "r2SCAN": 99.0, "HSE06": 88.6, "PBEsol": 93.4, "LDA": 98.2}, {"member": "intrinsic stacking fault on (1 1 1)", "r2SCAN": 48.8, "HSE06": 43.8, "PBEsol": 45.9, "LDA": 48.0}, {"member": "shifted antiphase boundary on (1 1 0)", "r2SCAN": 551.0, "HSE06": 544.0, "PBEsol": 511.0, "LDA": 554.0}, {"member": "twin lamella three spacings thick on (1 1 1)", "r2SCAN": 45.8, "HSE06": 40.9, "PBEsol": 42.1, "LDA": 43.5}], "agreement": {"margin": 2.0, "all methods": {"on_each_member's_sign": {"agree": 8, "disagree": 0}, "on_each_pair's_order": {"agree": 27, "disagree": 0, "too_close_to_tell": 1}}, "HSE06 against r2SCAN": {"on_each_member's_sign": {"agree": 8, "disagree": 0}, "on_each_pair's_order": {"agree": 27, "disagree": 0, "too_close_to_tell": 1}, "mean_difference": 0.537, "mean_absolute_difference_as_percent_of_the_mean_size": 5.6, "mean_absolute_difference_in_changes_between_members_as_percent_of_their_mean_size": 6.5}, "PBEsol against r2SCAN": {"on_each_member's_sign": {"agree": 8, "disagree": 0}, "on_each_pair's_order": {"agree": 27, "disagree": 0, "too_close_to_tell": 1}, "mean_difference": -15.8, "mean_absolute_difference_as_percent_of_the_mean_size": 9.6, "mean_absolute_difference_in_changes_between_members_as_percent_of_their_mean_size": 10.0}, "LDA against r2SCAN": {"on_each_member's_sign": {"agree": 8, "disagree": 0}, "on_each_pair's_order": {"agree": 27, "disagree": 0, "too_close_to_tell": 1}, "mean_difference": -7.36, "mean_absolute_difference_as_percent_of_the_mean_size": 4.9, "mean_absolute_difference_in_changes_between_members_as_percent_of_their_mean_size": 6.7}}}, {"quantity": "the narrowing of the gap in the repeated cell, in eV", "methods_and_checks": ["Repeating the fault confines an edge that it doesn't bind, which lessens a narrowing or makes it negative. A lone fault has no such part. r²SCAN relaxed a member in the DFT code, with plane waves and PAW, and any other functional is a single point on that structure, scaled to its own volume but for HSE06 and TASK. Against 12 measured falls of an exciton's energy at stacking faults, HSE06's narrowing had a median error of 23% (0.03 eV). It was within 15% for six of seven faults in 4H-SiC and 78% too large for the (4,1) fault, and 31 to 52% too small in GaN, ZnO and GaAs. Other boundaries' levels weren't checked. Cells half as long again moved five narrowings by 0.02 eV (14%) on average, and more than doubled 3C-SiC's, which is polar."], "members": [{"member": "antiphase boundary on (1 1 0)", "HSE06": 0.183, "r2SCAN": 0.172, "TASK": 0.214}, {"member": "coherent twin boundary on (1 1 1)", "HSE06": -0.006, "r2SCAN": 0.003, "TASK": 0.002}, {"member": "extrinsic stacking fault on (1 1 1)", "HSE06": 0.0, "r2SCAN": 0.009, "TASK": 0.007}, {"member": "inclusion of four hexagonally stacked layers on (1 1 1)", "HSE06": 0.028, "r2SCAN": 0.034, "TASK": 0.029}, {"member": "intrinsic stacking fault on (1 1 1)", "HSE06": 0.005, "r2SCAN": 0.013, "TASK": 0.01}, {"member": "shifted antiphase boundary on (1 1 0)", "HSE06": 0.102, "r2SCAN": 0.092, "TASK": 0.116}, {"member": "twin lamella three spacings thick on (1 1 1)", "HSE06": -0.001, "r2SCAN": 0.007, "TASK": 0.006}], "agreement": {"margin": 0.01, "all methods": {"on_each_member's_sign": {"agree": 3, "disagree": 0, "too_close_to_tell": 4}, "on_each_pair's_order": {"agree": 15, "disagree": 0, "too_close_to_tell": 6}}, "r2SCAN against HSE06": {"on_each_member's_sign": {"agree": 3, "disagree": 0, "too_close_to_tell": 4}, "on_each_pair's_order": {"agree": 15, "disagree": 0, "too_close_to_tell": 6}, "mean_difference": 0.00271, "mean_absolute_difference_as_percent_of_the_mean_size": 18.8, "mean_absolute_difference_in_changes_between_members_as_percent_of_their_mean_size": 12.5}, "TASK against HSE06": {"on_each_member's_sign": {"agree": 3, "disagree": 0, "too_close_to_tell": 4}, "on_each_pair's_order": {"agree": 15, "disagree": 0, "too_close_to_tell": 6}, "mean_difference": 0.0104, "mean_absolute_difference_as_percent_of_the_mean_size": 22.5, "mean_absolute_difference_in_changes_between_members_as_percent_of_their_mean_size": 13.6}}}]}